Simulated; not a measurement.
{"formula": "SrAu2Si2", "space_group": "I4/mmm", "property": "electron–phonon coupling and superconductivity", "method": {"name": "Harmonic phonons and their coupling to the electrons by linear response in PBEsol, with spin–orbit coupling, and then the isotropic Eliashberg equations, with an assumed μ* of 0.13, the conventional value (arXiv:cond-mat/9604124), which we take at the phonons' root mean square energy", "program": "dft", "known_error": "In our tests on 11 heavy superconductors it gave 0.4 to 3.4 times the measured transition temperatures, and typically 0.8 times."}, "notes": ["The mesh of phonons stands for a supercell 12 Å wide. The electrons' smearing of 0.4 eV, with which the phonons were calculated, can hide a weak charge-density wave. For the sums over the Fermi surface, the phonons and their coupling were interpolated onto a much denser mesh.", "Our own script gets the gap at 0 K, which is Δ and not 2Δ, from the isotropic transition by Mitrović's fit, the coherence length from that gap, and the penetration depth from λ and the plasma energy, as means over directions for a crystal without defects.", "It's in PBEsol since the DFT code's linear response in r²SCAN doesn't take spin–orbit coupling."], "caution": "Some of these results are doubtful; see the notes after them.", "structure": {"cell": {"a": 4.429, "c": 10.126}, "sites": [["Sr", "2a", 0, 0, 0], ["Au", "4d", 0, 0.5, 0.25], ["Si", "4e", 0, 0, 0.3829]], "relaxed_in": "r²SCAN", "starting_structure": "a calculated one from the Materials Project"}, "values": {"electron_phonon_coupling_lambda": 0.44, "lambda_by_the_element_that_moves": {"Sr": 0.04, "Au": 0.26, "Si": 0.15}, "three_lowest_branches_share_of_lambda_percent": 35, "most_strongly_coupled_share_of_the_zone_that_gives_half_of_lambda_percent": 46, "superconducting_temperature_K": 0.41, "superconducting_temperature_at_other_mu_star_K": {"0.10": 0.81, "0.16": 0.18}, "superconducting_temperature_anisotropic_K": 0.5, "superconducting_temperature_by_mcmillans_formula_K": 0.52, "superconducting_temperature_by_allen_and_dynes_formula_K": 0.53, "superconducting_gap_meV": 0.062, "london_penetration_depth_nm": 44, "coherence_length_nm": 2000, "sommerfeld_coefficient_with_phonon_enhancement_mJ_per_K2_per_mol_of_formula_units": 5.3, "states_of_both_spins_at_fermi_level_per_eV_per_atom": 0.31, "plasma_energy_eV": 5.4, "root_mean_square_fermi_speed_1e6_m_per_s": 0.84, "coupling_weighted_logarithmic_mean_phonon_energy_meV": 12, "coupling_weighted_root_mean_square_phonon_energy_meV": 20, "lambda_times_mean_square_phonon_energy_meV2": 180, "phonon_energy_below_which_half_of_lambda_lies_meV": 8.1, "highest_phonon_energy_meV": 49}, "ground_state": {"method": "r²SCAN", "program": "dft", "energy_above_hull_meV_per_atom": 7, "magnetic_order": "none"}, "notes_on_the_results": {"notes": ["The values aren't for the structure given, but for the one to which it relaxes again in PBEsol without spin–orbit coupling, where its volume is 2.4% smaller.", "The anisotropic transition temperature is from equations that let the gap vary over the Fermi surface, and follow the density of states away from the Fermi level. At a quarter of that temperature, the middle 90% of the states at the Fermi level have gaps of 0.049 to 0.096 meV, a spread of 66% of their mean. With a transition under 1 K, that spread is unsure, and isn't among the values.", "With an eighth of the points on the mesh for the Fermi surface, λ comes out 6% lower, and the transition 0.1 K lower. That is usually mostly the coarser mesh's own error, and no error bar. The full mesh's density of states is within 3% of the converged one. The phonons' own mesh wasn't refined. At q = (0.5, 0, 0.5) in the reciprocal axes of the cell that is given, where a distortion would double the primitive cell, the phonons are merely interpolated, so an instability there could be missed.", "The remaining notes are on the crystal's structure and ground state.", "Learned potentials relaxed some other structures of this formula and put them higher, and DFT didn't calculate them, so one may still be lower."]}, "run_times": {"this_property": ["PBEsol single point, 2 runs (5 atoms): 6 s (5×5×5 k-mesh) and 9 s (972 k-points) on 4 vCPUs (AMD EPYC).", "PBEsol relaxation (5 atoms, 400 k-points, 5 steps): 8 s on 4 vCPUs (AMD EPYC).", "PBEsol+SOC DFPT electron–phonon coupling with its ground state, Boltzmann resistivity and Eliashberg equations (5 atoms, 432 k-points, 16-point q-mesh, 8,192-point fine k- and q-mesh): 97 min on 60 vCPUs (Intel Xeon).", "Together these used 97 vCPU-hours."]}}